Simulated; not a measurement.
{"formula": "NiRhP6", "space_group": "C2/m", "property": "plasma frequency and Fermi velocity", "method": {"name": "r²SCAN", "program": "The DFT code and BoltzTraP2 26.3.1", "known_error": "In our tests on 28 metals, its plasma frequencies missed the measured ones by 13% in the median and were mostly too high, most of all in the magnets Fe and FeSn, at 1.7 and 2.6 times the measured."}, "notes": ["BoltzTraP2 interpolated the bands from 1810 irreducible k-points. The sums over the Fermi surface are at 300 K, without spin–orbit coupling. The plasma frequency is Drude's, unscreened. All electrons are taken to have one mean free path λ, which isn't calculated. Correlations that make electrons heavier are left out.", "These are the figures of the magnetic order that is given, and can change much with that order."], "caution": "The crystal's structure or ground state is in some doubt; see the notes after the results.", "structure": {"cell": {"a": 11.185, "b": 7.921, "c": 7.924, "beta": 134.86}, "sites": [["Ni", "4e", 0.25, 0.25, 0], ["Rh", "4f", 0.25, 0.25, 0.5], ["P", "4i", 0.1421, 0, 0.2793], ["P", "4i", 0.1463, 0, 0.002], ["P", "8j", 0.0033, 0.3597, 0.8589], ["P", "8j", 0.1407, 0.1446, 0.6454]], "relaxed_in": "r²SCAN", "starting_structure": "a calculated one from the Alexandria database"}, "values": {"plasma_frequency_eV": 2.22, "rms_fermi_velocity_1e5_m_per_s": 2.75, "resistivity_times_mean_free_path_1e-16_ohm_m2": 29.1, "lowest_plasma_frequency_eV": 1.81, "highest_plasma_frequency_eV": 2.46, "resistivity_times_mean_free_path_along_best_axis_1e-16_ohm_m2": 23.0, "resistivity_times_mean_free_path_along_worst_axis_1e-16_ohm_m2": 43.8, "spin_polarisation_of_current_percent": -4}, "ground_state": {"method": "r²SCAN", "program": "dft", "energy_above_hull_meV_per_atom": 27, "magnetic_order": "ferromagnetic", "kind_of_order_is_decided_in_this_method": false}, "notes_on_the_results": {"notes": ["The plasma frequency is 2.46 eV along b, 2.34 at 5° from a and 1.81 at 5° from the normal to the ab plane, with a root mean square of 2.22.", "The resistivity times λ is 23.0 × 10⁻¹⁶ Ω m² along b, 27.2 at 6° from a and 43.8 at 6° from the normal to the ab plane, with a harmonic mean of 29.1.", "The mean plasma frequency is 1.54 eV for the majority spin and 1.61 eV for the minority spin, which add in squares. In these sums the two spins have 0.18 and 0.20 states per eV and atom, with root-mean-square velocities of 2.77 and 2.74 × 10⁵ m/s. With one relaxation time, the current's spin polarisation is 4%, in favour of the minority spin.", "The remaining notes are on the crystal's structure and ground state.", "DFT often gives a metal weak moments that the real one lacks, so this one's may not be real."]}, "run_times": {"this_property": ["r²SCAN single point with band energies, 10 runs (16 atoms, 392 k-points, spin-polarised): from 25 s (bands at 86 k-points) to 63 s (bands at 320 k-points) on 16 vCPUs (AMD EPYC), summing to 8.8 min.", "BoltzTraP2, band interpolation and Boltzmann transport, 4 runs (16 atoms, 9 bands): from 5 s (86 irreducible k-points) to 22 s (1,810 irreducible k-points) on 4 vCPUs (AMD EPYC), summing to 37 s.", "Together these used 2.4 vCPU-hours."]}}